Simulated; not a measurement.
{"formula": "TiPdZn2", "space_group": "F-43m", "property": "optical response and colour of a metal", "method": {"name": "r²SCAN", "program": "dft", "known_error": "In our tests on 21 metals, its reflectance near 633 nm missed the measured one by 4 percentage points in the median, but by 19 to 28 in copper, TiN and AuAl₂, and in an earlier test by 38 in VN."}, "notes": ["The spectrum is that of independent particles, without local fields or spin–orbit coupling. The free electrons' damping isn't calculated, but taken as 0.1 eV. The transitions between bands are smeared by 0.1 eV, and their lifetimes, which would smooth peaks and dips, are left out.", "A reflectance is a flat surface's at normal incidence, and the colour is that of its mirror reflection in daylight. They and ε are means over polarisations. The film is free-standing and has that mean ε, and the sunlight is AM1.5G. The sphere is far smaller than the wavelength, and a value for a range is a mean over photon energy.", "The lowest plasmon is taken as the first energy at which ε₁ rises through zero with an ε₂ under 2, or under 5 if that zero is sharp. The strongest peak of energy loss can lie far higher. Over 8 eV ε₁ often grazes zero, so the plasmon can be many eV wide, and another zero could have counted. Its energy hasn't been tested against measurement."], "caution": "The crystal's structure or ground state is in some doubt; see the notes after the results.", "values": {"unscreened_plasma_energy_of_free_electrons_eV": 3.18, "lowest_plasmon_eV": 13.91, "interband_onset_eV": 0.55, "reflectance_percent": {"450 nm": 40, "550 nm": 46, "633 nm": 52, "650 nm": 53}, "permittivity_at_633_nm": {"ε1": -1.4, "ε2": 16}, "interband_ε2": {"0.5 eV": 0.41, "0.75 eV": 28, "1 eV": 56, "1.25 eV": 44, "1.5 eV": 27, "2 eV": 15, "3 eV": 13, "5 eV": 10}, "plasmonic_quality_−ε1/ε2_at_633_nm": 0.08, "colour_CIELAB": {"L*": 73, "a*": 5, "b*": 6, "C*": 8}, "sunlight_absorbed_by_an_opaque_piece_percent": 46, "daylight_through_a_10_nm_film_percent": 33, "absorption_of_a_small_sphere_in_water_um2_per_um3": {"400 to 700 nm": 16, "700 to 1350 nm": 4.5}, "mean_interband_ε2_from_800_to_2500_nm": 35}, "structure": {"cell": {"a": 6.142}, "sites": [["Ti", "4a", 0, 0, 0], ["Pd", "4c", 0.25, 0.25, 0.25], ["Zn", "4b", 0.5, 0.5, 0.5], ["Zn", "4d", 0.75, 0.75, 0.75]], "relaxed_in": "r²SCAN", "starting_structure": "a calculated one from the Open Quantum Materials Database"}, "ground_state": {"method": "r²SCAN", "program": "dft", "energy_above_hull_meV_per_atom": 36, "magnetic_order": "none"}, "notes_on_the_results": {"notes": ["The mean ε₁ first rises through zero at 0.46 eV, but with an ε₂ of 10 that is too damped to count as a plasmon. The lowest zero that is sharp, or has little loss, is the plasmon at 13.91 eV.", "Up to 8 eV, the mean ε₂ of the transitions between bands has local peaks of 56 at 1.0 eV and 20 at 3.9 eV. It first reaches 1 at 0.55 eV. A clear window, in which it stays under 1 just above the plasmon, is looked for only where the plasmon lies under 5 eV.", "Between 0.5 and 5 eV, a small sphere of it in water absorbs with its most prominent peak at 3.08 eV, where its cross-section for each volume is 22 μm² per μm³ and ε is 3.2 + 11i. By 5 eV that cross-section has risen further, to 51. The sphere's plasmon needs ε₁ near −3.5 and a small ε₂.", "The remaining notes are on the crystal's structure and ground state.", "Learned potentials relaxed some other structures of this formula and put them higher, and DFT didn't calculate them, so one may still be lower."]}, "run_times": {"this_property": ["r²SCAN single point with independent-particle optics (4 atoms, 1,024 k-points, 57 bands, k·p interpolation between the k-points): 24 s on 4 vCPUs (AMD EPYC)."]}}